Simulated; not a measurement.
{"material": "amorphous Bi₃₉Zr₂₄Ba₁₀Te₂₇ oxide", "family": "optical oxide films and glasses", "design": {"base": "Bi", "second": "Te", "second_percent": 27, "third": "Ba", "third_percent": 10, "fourth": "Zr", "fourth_percent": 24}, "nominal_atomic_percent": {"Ba": 3.7, "Bi": 14.42, "O": 63.03, "Te": 9.98, "Zr": 8.87}, "method": "The learned potential PET-MAD-S 1.6 cooled 6 melts of about 98 atoms (starting temperature 4000 to 4500 K) at 87 to 98 K/ps, with its pressure corrected to DFT's, to 45% of their starting temperature, and then to 300 K in a few ps. r²SCAN+rVV10 then relaxed each glass's atoms and volume at 0 K. Springs kept the hot anions from pairing. So fast a quench leaves more disorder than a real glass has, and the composition may really crystallise or unmix. VASP then calculated the cells in r²SCAN+rVV10 at one k-point, without spin. A cell counts as relaxed if no force is over 0.15 eV/Å. A learned potential proposes how the ions follow a strain or a field, and directions in which it slides are pinned. That can leave one cell's modulus a fifth too high. The moduli are Voigt's averages, an upper bound. Neighbours are counted within 1.32 times the cation's usual distance to its three nearest anions, and their means are over the cations. The mean bond length averages each kind of bond's median. The formation energy is from the elements' crystals and molecules, whose runs had their own cutoff and k-meshes, with no correction. The electrons' responses are plain r²SCAN's. ε∞ and the Born charges are from our DFT code, by perturbation theory on a 3×3×3 mesh, and the ions' part of κ from its r²SCAN+rVV10 forces at one k-point. For the charges and the ions' part, our DFT code first relaxed each cell's atoms and volume again, in r²SCAN+rVV10. ε∞, the other values and any relaxed structure shown are of the cells as VASP had relaxed them. The spectrum is VASP's, of independent electrons on a 2×2×2 mesh, with the empty bands raised by HSE06's shift. Tauc's line is fitted where α is 30,000 to 200,000 per cm, and no gap is given where it ends well below the cells' lowest transitions. The index is at 633 nm, from our DFT code's ε∞, with that spectrum's dispersion.", "check_against_measurements": {"summary": "Against measurements on dense films and bulk glasses of oxides and oxynitrides, this method's mean error, and its root-mean-square error in a change, were: density 1% low and 5% (45 cases); Young's modulus 18% low and 21% (29 cases); index 1% high and 3% (34 cases); dielectric constant κ 3% low and 37% (76 cases); Tauc gap 13% low and 23% (31 cases, and 1 with no value). Over amorphous materials of all sorts, they were 1% high and 2% for 50 bond lengths, and 1% high and 13% for 53 coordination numbers. No formation energy or thermal conductivity was compared. Those cases had ε∞, the Born charges and the forces from VASP, so the index and κ with our DFT code's haven't been compared with measurements.", "properties": {"density": {"bar": "met", "least_change_taken_as_resolved": "12%"}, "Young's modulus": {"bar": "missed, with an error in a change of 21% (23% among films), against a bar of 11% and 64% for predicting no change", "least_change_taken_as_resolved": "26%"}, "refractive index": {"bar": "missed, with an error in a change of 4.1% among films, against a bar of 3.5% and 19% for predicting no change", "least_change_taken_as_resolved": "7%"}, "dielectric constant κ": {"bar": "missed, with an error in a change of 37% (45% among films), against a bar of 15% and 90% for predicting no change", "least_change_taken_as_resolved": "57%"}, "Tauc gap": {"bar": "missed, with an error in a change of 23%, against a bar of 9% and 39% for predicting no change", "least_change_taken_as_resolved": "26%"}, "mean bond length": {"bar": "missed, with an error in a change of 2.7% among films, against a bar of 2% and 22% for predicting no change", "least_change_taken_as_resolved": "4%"}, "mean coordination number": {"bar": "missed, with an error in a change of 13% (15% among films), against a bar of 10% and 69% for predicting no change", "least_change_taken_as_resolved": "17%"}}}, "density_g_per_cm3": {"mean": 6.449, "standard_error": 0.064, "cells": 6}, "youngs_modulus_gpa": {"mean": 46.708, "standard_error": 2.961, "cells": 6}, "refractive_index": {"mean": 2.151, "standard_error": 0.017, "cells": 4}, "static_dielectric_constant": {"mean": 19.376, "standard_error": 1.293, "cells": 4}, "tauc_gap_ev": {"mean": 3.607, "standard_error": 0.027, "cells": 4}, "mean_coordination": {"mean": 5.212, "standard_error": 0.044, "cells": 6}, "mean_bond_length_angstrom": {"mean": 2.24, "standard_error": 0.01, "cells": 6}, "formation_energy_ev_per_atom": {"mean": -2.029, "standard_error": 0.014, "cells": 6}, "reuss_lower_bound_on_youngs_modulus_gpa": 40.175, "neighbours": {"Ba": {"O": {"number": 7.818, "median_distance_angstrom": 2.788}}, "Bi": {"O": {"number": 4.976, "median_distance_angstrom": 2.271}}, "O": {"Ba": {"number": 0.465, "median_distance_angstrom": 2.788}, "Bi": {"number": 1.13, "median_distance_angstrom": 2.271}, "Te": {"number": 0.578, "median_distance_angstrom": 1.909}, "Zr": {"number": 0.884, "median_distance_angstrom": 2.129}}, "Te": {"O": {"number": 3.627, "median_distance_angstrom": 1.909}}, "Zr": {"O": {"number": 6.288, "median_distance_angstrom": 2.129}}}, "spectrum": {"note": "Near and below the gap it includes the defect states that so fast a quench leaves.", "photon_energy_ev": [2.6, 3.1, 3.6, 4.1, 4.6, 5.1, 5.6, 6.1, 6.6], "epsilon_2": [0.0, 0.0, 0.009, 0.464, 1.453, 2.796, 4.193, 5.226, 5.645]}, "notes_on_the_results": {"remarks": ["HSE06's highest filled and lowest empty levels at Γ, which may be a defect's, lie 3.84, 3.81, 3.48, 3.68 eV apart in the cells. It puts the six levels on each side of the gap 0.79 eV further apart, on average, than r²SCAN does.", "Tauc's line is fitted to the cells' mean r²SCAN spectrum of independent electrons, raised by that much, where α is 30,000 to 200,000 cm⁻¹. α first reaches 10,000 cm⁻¹ at 3.90 eV and 100,000 cm⁻¹ at 4.50 eV.", "The cells' own indices are 2.165, 2.126, 2.119, 2.192, and those cells' mean density is 6.398 g/cm³."]}, "run_times": ["r²SCAN response to a field in our DFT code, 8 runs (97 to 100 atoms): 33 to 56 s each on one H100.", "r²SCAN+rVV10 relaxation in our DFT code, 4 runs (97 to 100 atoms): 128 to 306 s each on 8 vCPUs (AMD EPYC, Intel Xeon).", "r²SCAN+rVV10 force constants in our DFT code, along moves proposed by the learned potential PET-MAD-S 1.6, 4 runs (97 to 100 atoms): 142 to 363 s each on 8 vCPUs (AMD EPYC, Intel Xeon)."]}